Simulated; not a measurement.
{"formula": "AgGaGeS4", "space_group": "I-4", "property": "point defect", "of": {"defect": "Fe on Ga's site"}, "method": {"name": "HSE06 supercell at one k-point, with the atoms held where r²SCAN left them after a search in PBEsol, and corrected for its size", "program": "VASP 6.6.1, with our DFT code for the band gap and the permittivities, and pydefect 0.10.1 for the correction", "known_error": "Twelve levels of V to Ni in five semiconductors, none an oxide or halide, lay 0.2 eV too near the valence band on average and up to 0.75."}, "notes": ["Charges from +3 to −3 were calculated, in a supercell of 56 atoms whose images lie 11.5 Å apart. There, at one mean-value k-point, away from Γ, VASP relaxed 35 defect structures with PBEsol, and then, with r²SCAN, the best at each charge that the defect held. A relaxation stops, often at its first step in the second functional, once it is predicted to gain under 4 meV more in the first or 8 meV in the second, and that gain is counted. One that runs out of steps may have up to 50 meV left. The size correction (after Kumagai and Oba) uses a static permittivity of 8.4 to 8.8 by axis.", "Only the nearest neighbours are listed, so longer bonds may be left out.", "The remaining notes are on the crystal's structure and ground state.", "r²SCAN puts Cu's and Ag's filled d levels too high, so such a compound's gap is typically 0.6 to 1.1 eV too narrow, and can close."], "caution": "Some of these results are doubtful; see the notes after them.", "values": {"host_band_gap_eV": 3.07, "stable_charges": null, "transition_levels": [{"charges": "0/-1", "above_valence_band_eV": 1.4, "below_conduction_band_eV": 1.68}, {"charges": "-1/-3", "above_valence_band_eV": null, "below_conduction_band_eV": null}]}, "structure": {"cell": {"a": 5.737, "c": 9.675}, "sites": [["Ag", "2a", 0, 0, 0], ["Ga", "2b", 0, 0, 0.5], ["Ge", "2c", 0, 0.5, 0.25], ["S", "8g", 0.2187, 0.2435, 0.3646]], "relaxed_in": "r²SCAN", "starting_structure": "a calculated one from the Alexandria database"}, "ground_state": {"method": "r²SCAN", "program": "our DFT code", "energy_above_hull_meV_per_atom": 0, "magnetic_order": "none"}, "notes_on_the_results": {"notes": ["VASP then ran HSE06 on six of the defect's structures and on the perfect cell, with the atoms held. Those are the states that were stable in r²SCAN or might become so, with any other spin that lay lowest in PBEsol but that neither of the two could hold, and the hybrid hasn't tested any other charge. The valence-band top is the perfect cell's highest level, moved by r²SCAN's step from its k-point to the true top, and the gap of 3.1 eV is HSE06's by our DFT code.", "The study in r²SCAN has these doubts. At a charge of −3, but for the move of the conduction-band bottom to HSE06's, electrons are bound hardly more deeply than in the perfect crystal, if at all, and may lie on the host. So that charge isn't counted. Whether a charge more negative than −1 is stable isn't known, since that turns on an energy that this method can't give. The hybrid ran only on its structures, so a level beside a charge of −3 isn't settled here either.", "As the Fermi level rises through the gap, the defect's charge seems to go from 0 to −1, then −3. (0/−1) lies 1.40 eV above the valence-band top and 1.68 eV below the conduction-band bottom. (−1/−3) isn't settled, and came out 2.97 eV above the valence-band top and 0.10 eV below the conduction-band bottom. It takes more than one electron at once (negative U), and there the charge −2 lies 0.31 eV higher. No positive state was found to be stable in the gap.", "Counting from the valence-band top, the study from r²SCAN's energies, in the same gap, has (0/−1) at 1.72 eV; (−1/−3) at 2.86 eV. Not all of that study's levels are settled.", "At a charge of −1, with four unpaired electrons and 94% of the atoms' spin on one Fe, it has 4 S at 2.27 Å, where Ga had 4 S at 2.29 Å. At a charge of 0, with five unpaired electrons and 85% of the atoms' spin on one Fe, it has 4 S at 2.26 Å, where Ga had 4 S at 2.29 Å. At a charge of −3, with four unpaired electrons and 94% of the atoms' spin on one Fe, it has 4 S at 2.28 Å, where Ga had 4 S at 2.29 Å.", "In HSE06 some of the charge is in a band at a charge of +1, so that state is left out.", "Where Fe has a partly filled d or f shell, its levels are less sure, since its structures and spins come from semilocal functionals, and a hybrid too can misplace such a shell. That near the conduction-band bottom, and at so high a charge, (−1/−3) may not lie in the gap at all, given the error of the correction for the cell's size.", "HSE06 often makes so wide a gap too narrow, by a few tenths of an eV or, in the widest, by over 2 eV, so levels may lie further from one edge or both than is given, and one just inside the true gap may be missed.", "The remaining notes are on the crystal's structure and ground state.", "Learned potentials relaxed some other structures of this formula and put them higher, and DFT didn't calculate them, so one may still be lower."]}, "run_times": {"this_property": ["Our DFT code, r²SCAN single point (7 atoms, 4×4×4 k-mesh): 5 s on 4 vCPUs (AMD EPYC).", "Our DFT code, HSE06 single point with band energies (7 atoms, 4×4×4 k-mesh, bands at 3 k-points): 47 s on 16 vCPUs (AMD EPYC).", "Our DFT code, r²SCAN single point with band energies (7 atoms, 5×5×5 k-mesh, bands at 4 k-points): 8 s on 4 vCPUs (AMD EPYC).", "Our DFT code, r²SCAN DFPT Γ-point phonons, permittivity and Born charges with their ground state (7 atoms, 5×5×5 k-mesh, further k-points of its own for the field's response): 24 s on 16 vCPUs (AMD EPYC).", "pydefect, finite-size charge corrections, 45 runs: 2 to 4 s each on 4 vCPUs, summing to 98 s.", "Its runs, timed or not, include those on the perfect crystal, and the semilocal search for the defect's structures."]}}